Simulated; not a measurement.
{"formula": "Cd3As2", "space_group": "I4_1/acd", "property": "relaxed structure and ground state", "method": {"name": "BEEF-vdW", "program": "VASP 6.6.1", "in_general": "The crystal is relaxed with density functional theory in VASP, a plane-wave PAW code, using BEEF-vdW, a nonlocal van der Waals functional that was trained on molecules, solids and surfaces, with spin. DFT starts from a learned potential's guess (PET-MAD or PET-OMat) where that lies near the starting structure, and from the starting structure too where the guess goes far. A few collinear magnetic orders are tried wherever a moment survives, and the relaxation keeps the starting symmetry unless such an order lowers it. All this is at 0 K, for perfectly ordered crystals, without zero-point energy, spin–orbit coupling or a Hubbard U. VASP gives the energies, forces and stresses, and our own optimiser moves the atoms and the cell, with the stress corrected for the finite cutoff."}, "structure": {"origin_choice": 2, "cell": {"a": 12.994, "c": 26.197}, "sites": [["Cd", "32g", 0.1072, 0.1396, 0.3228], ["Cd", "32g", 0.1181, 0.102, 0.0623], ["Cd", "32g", 0.117, 0.1091, 0.6979], ["As", "16d", 0, 0.25, 0.2501], ["As", "16e", 0.2411, 0, 0.25], ["As", "32g", 0.0073, 0.0035, 0.6271]], "relaxed_in": "BEEF-vdW", "starting_structure": "a measured one from the Crystallography Open Database", "before_relaxation": {"space_group": "I4_1/acd", "origin_choice": 2, "cell": {"a": 12.633, "c": 25.427}, "sites": [["Cd", "32g", 0.1078, 0.1383, 0.3225], ["Cd", "32g", 0.1188, 0.1061, 0.0625], ["Cd", "32g", 0.1196, 0.1105, 0.6975], ["As", "16d", 0, 0.25, 0.2507], ["As", "16e", 0.2392, 0, 0.25], ["As", "32g", 0.0079, 0.004, 0.6268]]}}, "values": {"volume_Å3_per_atom": 27.64, "density_g_per_cm3": 5.85, "formation_energy_eV_per_atom": -0.091, "band_gap_eV": 0.0, "magnetic_order": "none"}, "measured": ["Measured at 100 K: a = 12.633 Å and c = 25.427 Å (Ali et al., Inorganic Chemistry, 2014; COD 4337945). The relaxed volume is 9.0% larger. In the measured cell, the relaxed fractional coordinates put every atom within 0.06 Å of its measured place."], "notes_on_the_results": {"notes": ["Relaxed Cd₃As₂: space group I4_1/acd, 80 atoms in the primitive cell, 27.64 Å³ per atom, 5.85 g/cm³", "Neighbours: Cd1 has 4 As (3 at 2.72 to 2.76 and 1 at 3.15 Å) [CdAs₄ tetrahedron, uneven bonds, angles 99 to 118°]. Cd2 has 4 As at 2.66 to 3.06 Å and 3 Cd (1 at 3.33, 1 at 3.40 and 1 at 3.47 Å) [CdAs₄ tetrahedron, uneven bonds, angles 98 to 124°]. Cd3 has 4 As (3 at 2.70 to 2.75 and 1 at 3.12 Å) and 2 Cd at 3.40 and 3.47 Å [CdAs₄ tetrahedron, uneven bonds, angles 98 to 118°]. As1 has 6 Cd (2 at 2.75, 2 at 2.76 and 2 at 2.95 Å). As2 has 6 Cd (2 at 2.66, 2 at 2.70 and 2 at 3.15 Å). As3 has 6 Cd (4 at 2.68 to 2.73 and 2 at 3.06 to 3.12 Å).", "Formation energy: −0.091 eV per atom, from hcp Cd (space group P6_3/mmc) and grey As (space group R-3m).", "Magnetism: no moments. No lower state came from starting with parallel spins.", "Band gap (BEEF-vdW): none, or under 0.05 eV, as the valence and conduction bands touch or nearly do. The density of states at the Fermi level, averaged over about 0.1 eV, is under 0.02 per eV per atom."]}, "run_times": {"this_calculation": ["The learned potential PET-MAD, first guess at the structure, which DFT may not use (80 atoms): 16 s on 4 vCPUs (AMD EPYC).", "VASP, BEEF-vdW single point, 4 runs (80 atoms): from 38 min (4 k-points, spin-polarised, light settings) to 79 min (3×3×3 k-mesh) on 32 vCPUs, summing to 4.0 h.", "The learned potential PET-OMat, finite-difference Hessian to precondition DFT's relaxation (80 atoms): 14 s on 4 vCPUs (Intel Xeon).", "VASP, BEEF-vdW relaxation (80 atoms, 16 k-points, 3 steps): 2.4 h on 32 vCPUs (Intel Xeon).", "VASP, BEEF-vdW single point with band energies (80 atoms, 3×3×3 k-mesh, bands at 34 k-points): 2.7 h on 32 vCPUs (Intel Xeon).", "Together these used 290 vCPU-hours."]}}